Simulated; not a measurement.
{"formula": "Ba2PtGa", "space_group": "R3m", "property": "a calculation that gave no result", "of": {"calculation": "magnetocrystalline anisotropy", "settings": {"functional": "r2SCAN", "self-consistent": false}}, "method": {"name": "magnetocrystalline anisotropy, for the crystal as relaxed in r²SCAN+rVV10", "program": "dft"}, "caution": "The crystal's structure or ground state is in some doubt; see the notes after the results.", "structure": {"cell": {"a": 4.483, "c": 25.746}, "sites": [["Ba", "3a", 0, 0, 0], ["Ba", "3a", 0, 0, 0.1649], ["Pt", "3a", 0, 0, 0.4162], ["Ga", "3a", 0, 0, 0.749]], "relaxed_in": "r²SCAN+rVV10", "starting_structure": "a calculated one from the Alexandria database"}, "ground_state": {"method": "r²SCAN+rVV10", "program": "dft", "energy_above_hull_meV_per_atom": 28, "magnetic_order": "ferromagnetic", "kind_of_order_is_decided_in_this_method": false}, "notes_on_the_results": {"notes": ["The anisotropy is not settled, since the spins' response to spin–orbit coupling could not be solved.", "The remaining notes are on the crystal's structure and ground state.", "The magnetic order is undecided, since no order with opposed spins was tried. DFT often gives a metal weak moments that the real one lacks, so this one's may not be real."]}, "run_times": {"this_calculation": ["r²SCAN single point with force-theorem magnetic anisotropy, stopped by an error, 2 runs (4 atoms, 392 k-points, spin-polarised): 42 to 65 s each on 16 vCPUs (AMD EPYC)."]}}